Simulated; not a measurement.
{"formula": "La3ZnAlS7", "space_group": "P6_3", "property": "infrared spectrum", "method": {"name": "r²SCAN, from the harmonic vibrations at Γ and the Born charges", "program": "dft", "known_error": "In our tests of r²SCAN on 200 measured infrared and Raman lines of 41 crystals, half of the frequencies were within 1.6% and nine in ten within 7%, soft ones worst, but no intensity was compared with a measurement."}, "notes": ["By symmetry, the optical modes are 12E2, seen in Raman spectra alone; 11A + 11E1, seen in both Raman and infrared spectra; and 12B, seen in neither.", "Only a few kinds of bond are examined in naming a mode's motion, so it may also stretch others.", "The lines are at their harmonic, transverse frequencies. Stability away from Γ wasn't calculated. Intensities are areas, averaged over directions and for a mole of the formula as it's written. A relative one has the largest as 100, and is null where symmetry forbids the line. Brackets give the direction of the field that is absorbed. Only the main shares of the kinetic energy are given.", "The remaining notes are on the crystal's structure and ground state.", "A crystal with this formula and space group has been made, but this one began from another, predicted structure, and needn't have the same arrangement of atoms.", "The gap in r²SCAN is typically 20 to 30% too narrow, by our tests."], "values": {"infrared_active_lines": 22, "strongest_line_cm-1": 229, "its_intensity_km_per_mol": 1565, "total_intensity_km_per_mol": 5719, "highest_polar_longitudinal_frequency_cm-1": 486, "lines": [{"frequency_cm-1": 45, "symmetry": "A (∥ c)", "relative_intensity": 1, "raman_active": true, "kinetic_energy": "Zn 53%, La 34%"}, {"frequency_cm-1": 59, "symmetry": "A (∥ c)", "relative_intensity": 0, "raman_active": true, "kinetic_energy": "La 63%, Zn 27%"}, {"frequency_cm-1": 71, "symmetry": "E2", "relative_intensity": null, "raman_active": true, "kinetic_energy": "La 75%"}, {"frequency_cm-1": 76, "symmetry": "E1 (⊥ c)", "relative_intensity": 0, "raman_active": true, "kinetic_energy": "La 91%"}, {"frequency_cm-1": 82, "symmetry": "B", "relative_intensity": null, "raman_active": false, "kinetic_energy": "La 88%"}, {"frequency_cm-1": 85, "symmetry": "E2", "relative_intensity": null, "raman_active": true, "kinetic_energy": "La 80%, S 15%"}, {"frequency_cm-1": 89, "symmetry": "B", "relative_intensity": null, "raman_active": false, "kinetic_energy": "La 81%"}, {"frequency_cm-1": 98, "symmetry": "E1 (⊥ c)", "relative_intensity": 3, "raman_active": true, "kinetic_energy": "La 70%, Zn 15%"}, {"frequency_cm-1": 101, "symmetry": "E2", "relative_intensity": null, "raman_active": true, "kinetic_energy": "Zn 44%, S 28%, La 28%"}, {"frequency_cm-1": 110, "symmetry": "B", "relative_intensity": null, "raman_active": false, "kinetic_energy": "Zn 90%"}, {"frequency_cm-1": 111, "symmetry": "E2", "relative_intensity": null, "raman_active": true, "kinetic_energy": "La 79%"}, {"frequency_cm-1": 122, "symmetry": "E1 (⊥ c)", "relative_intensity": 0, "raman_active": true, "kinetic_energy": "S 56%, Zn 22%, La 18%"}, {"frequency_cm-1": 133, "symmetry": "A (∥ c)", "relative_intensity": 18, "raman_active": true, "kinetic_energy": "S 84%"}, {"frequency_cm-1": 138, "symmetry": "B", "relative_intensity": null, "raman_active": false, "kinetic_energy": "La 95%"}, {"frequency_cm-1": 138, "symmetry": "E1 (⊥ c)", "relative_intensity": 24, "raman_active": true, "kinetic_energy": "S 58%, La 19%"}, {"frequency_cm-1": 150, "symmetry": "E2", "relative_intensity": null, "raman_active": true, "kinetic_energy": "S 56%, Al 27%, La 16%"}, {"frequency_cm-1": 151, "symmetry": "A (∥ c)", "relative_intensity": 27, "raman_active": true, "kinetic_energy": "S 53%, La 40%"}, {"frequency_cm-1": 153, "symmetry": "E1 (⊥ c)", "relative_intensity": 38, "raman_active": true, "kinetic_energy": "S 61%, La 29%"}, {"frequency_cm-1": 168, "symmetry": "A (∥ c)", "relative_intensity": 12, "raman_active": true, "kinetic_energy": "La 82%"}, {"frequency_cm-1": 174, "symmetry": "B", "relative_intensity": null, "raman_active": false, "kinetic_energy": "S 87%"}, {"frequency_cm-1": 181, "symmetry": "E2", "relative_intensity": null, "raman_active": true, "kinetic_energy": "S 89%"}, {"frequency_cm-1": 190, "symmetry": "E2", "relative_intensity": null, "raman_active": true, "kinetic_energy": "S 99%"}, {"frequency_cm-1": 193, "symmetry": "E1 (⊥ c)", "relative_intensity": 4, "raman_active": true, "kinetic_energy": "S 94%"}, {"frequency_cm-1": 194, "symmetry": "B", "relative_intensity": null, "raman_active": false, "kinetic_energy": "S 69%, La 15%, Al 15%"}, {"frequency_cm-1": 195, "symmetry": "A (∥ c)", "relative_intensity": 0, "raman_active": true, "kinetic_energy": "S 86%"}, {"frequency_cm-1": 205, "symmetry": "A (∥ c)", "relative_intensity": 0, "raman_active": true, "kinetic_energy": "S 91%"}, {"frequency_cm-1": 211, "symmetry": "E2", "relative_intensity": null, "raman_active": true, "kinetic_energy": "S 91%"}, {"frequency_cm-1": 213, "symmetry": "E1 (⊥ c)", "relative_intensity": 9, "raman_active": true, "kinetic_energy": "S 92%"}, {"frequency_cm-1": 220, "symmetry": "B", "relative_intensity": null, "raman_active": false, "kinetic_energy": "S 95%"}, {"frequency_cm-1": 226, "symmetry": "B", "relative_intensity": null, "raman_active": false, "kinetic_energy": "S 97%"}, {"frequency_cm-1": 229, "symmetry": "E1 (⊥ c)", "relative_intensity": 100, "raman_active": true, "kinetic_energy": "S 87%"}, {"frequency_cm-1": 240, "symmetry": "E2", "relative_intensity": null, "raman_active": true, "kinetic_energy": "S 95%"}, {"frequency_cm-1": 260, "symmetry": "E2", "relative_intensity": null, "raman_active": true, "kinetic_energy": "S 92%"}, {"frequency_cm-1": 264, "symmetry": "A (∥ c)", "relative_intensity": 13, "raman_active": true, "kinetic_energy": "S 83%, Al 16%"}, {"frequency_cm-1": 280, "symmetry": "B", "relative_intensity": null, "raman_active": false, "kinetic_energy": "S 87%"}, {"frequency_cm-1": 284, "symmetry": "E1 (⊥ c)", "relative_intensity": 11, "raman_active": true, "kinetic_energy": "S 95%"}, {"frequency_cm-1": 311, "symmetry": "B", "relative_intensity": null, "raman_active": false, "kinetic_energy": "S 99%", "motion": "stretches Zn–S"}, {"frequency_cm-1": 327, "symmetry": "A (∥ c)", "relative_intensity": 1, "raman_active": true, "kinetic_energy": "S 99%", "motion": "stretches Zn–S"}, {"frequency_cm-1": 346, "symmetry": "E2", "relative_intensity": null, "raman_active": true, "kinetic_energy": "S 68%, Zn 31%", "motion": "stretches Zn–S"}, {"frequency_cm-1": 349, "symmetry": "A (∥ c)", "relative_intensity": 1, "raman_active": true, "kinetic_energy": "S 99%"}, {"frequency_cm-1": 351, "symmetry": "B", "relative_intensity": null, "raman_active": false, "kinetic_energy": "S 99%"}, {"frequency_cm-1": 353, "symmetry": "E1 (⊥ c)", "relative_intensity": 12, "raman_active": true, "kinetic_energy": "S 67%, Zn 32%", "motion": "stretches Zn–S"}, {"frequency_cm-1": 421, "symmetry": "E1 (⊥ c)", "relative_intensity": 53, "raman_active": true, "kinetic_energy": "Al 59%, S 40%", "motion": "stretches Al–S"}, {"frequency_cm-1": 437, "symmetry": "E2", "relative_intensity": null, "raman_active": true, "kinetic_energy": "Al 59%, S 40%", "motion": "stretches Al–S"}, {"frequency_cm-1": 466, "symmetry": "A (∥ c)", "relative_intensity": 33, "raman_active": true, "kinetic_energy": "Al 62%, S 38%", "motion": "stretches Al–S"}, {"frequency_cm-1": 470, "symmetry": "B", "relative_intensity": null, "raman_active": false, "kinetic_energy": "Al 63%, S 37%", "motion": "stretches Al–S"}]}, "structure": {"cell": {"a": 10.273, "c": 6.124}, "sites": [["La", "6c", 0.1381, 0.3753, 0], ["Zn", "2a", 0, 0, 0.0659], ["Al", "2b", "1/3", "2/3", 0.419], ["S", "2b", "1/3", "2/3", 0.7825], ["S", "6c", 0.0931, 0.2487, 0.5348], ["S", "6c", 0.1036, 0.5829, 0.2726]], "relaxed_in": "r²SCAN", "starting_structure": "a calculated one from the Alexandria database"}, "ground_state": {"method": "r²SCAN", "program": "dft", "energy_above_hull_meV_per_atom": 7, "magnetic_order": "none"}, "notes_on_the_results": {"notes": ["The Born charges, as means over directions and each element's atoms, are 4.20 for La, 1.49 for Zn, 2.58 for Al and −2.38 for S. A line's dipole needn't follow from the mean Born charges, since their principal values run from 3.41 to 5.12 for La, from 0.94 to 1.76 for Zn and from −3.03 to −1.86 for S."]}, "run_times": {"this_property": ["r²SCAN DFPT Γ-point phonons, permittivity and Born charges with their ground state (24 atoms, 45 k-points, further k-points of its own for the field's response): 2.9 min on 16 vCPUs (Intel Xeon)."]}}